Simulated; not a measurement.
{"material": "amorphous ZrO₂ on GaN", "family": "amorphous insulators on GaN and silicon carbide", "design": {"channel": "GaN", "host": "Zr", "guest": null, "share": 0.3, "nitrogen": 0}, "what": "one periodic stack of amorphous ZrO₂ and GaN(0001), with two interfaces", "formula": "Ga120Zr35H18N120O79", "method": "Quenched from the melt with the learned potential PET-MAD, and partly relaxed in r²SCAN with the channel's inner planes held. The barriers use this stack's line-up, HSE06 edges for the channel, and dielectric-dependent PBE0 edges for the vibrating glass. The channel is two mirrored halves, whose backs are capped with hydrogen and face each other across a gap.", "check_against_measurements": {"summary": "Barriers for holes were compared with 18 photoemission values from three groups, mostly of simple oxides on GaN. A change of insulator within one group's values was 0.63 eV off, against 1.03 eV for predicting no change, but among the metal oxides alone it was hardly better than predicting no change. Barriers for electrons failed the same check (1.6 eV off, no better than no change), and oxynitrides, the interface's own dipole and the other properties are unchecked.", "properties": {"barrier for holes": {"bar": "missed, with an error in a change of 0.63 eV, where 0.5 was allowed and predicting no change gives 1.03", "least_change_taken_as_resolved": "0.65 eV"}}, "failed": {"barrier for electrons": "an error in a change of 1.63 eV, against a bar of 0.50 and 1.60 for predicting no change"}}, "known_limit": "Against 12 measured cases on GaN and SiC, ten of this method's conduction edges were within about 0.8 eV, as often high as low. MgO's was about 3 eV too low, and that of an oxide of Al and Ti 1.5 eV too high. So a change in the barrier for electrons between insulators was no better than predicting none.", "caveats": ["By our own rule, a cell is partly crystallised if its cations' strongest Bragg peak is over half a perfect crystal's. Glassy ones have 0.15 to 0.4 of it, and some lie between.", "The hybrid's gaps of these glasses can miss those of real films by about 2 eV either way. Silica's is 9.9 eV against a measured 8.9 (Afanas'ev and Stesmans, 2000), and MgO's barriers on GaN are 2.3 eV for holes and 0.1 for electrons, against a measured 1.2 and 2.8 (Supardan and colleagues, 2019)."], "against_photoemission": "In this design's mean, the insulator's conduction edge over the channel's valence edge is 0.40 eV below one group's measured value, and the barrier for holes is 0.75 eV above one group's measured value.", "quench_ps": 13.8, "partly_crystallised": false, "strongest_bragg_peak_of_the_cations": 0.363, "barriers_ev": {"electrons": 1.112, "holes": 1.182}, "r2scan_gap_at_one_k_point_ev": 2.401, "largest_force_left_ev_angstrom": 0.111, "structure_from_learned_potential": {"lattice_angstrom": [[9.567, 5.524, 0.0], [-9.567, 5.524, 0.0], [0.0, 0.0, 44.696]], "sites_fractional": [["Ga", 0.0037, 0.5037, 0.6273], ["Ga", 0.1753, 0.8409, 0.6269], ["Ga", 0.0056, 0.0033, 0.6282], ["Ga", 0.1723, 0.3329, 0.6284], ["Ga", 0.3355, 0.6667, 0.6257], ["Ga", 0.3405, 0.1682, 0.6271], ["Ga", 0.5037, 0.5029, 0.6274], ["Ga", 0.6753, 0.8365, 0.6276], ["Ga", 0.5071, 0.9998, 0.6265], ["Ga", 0.6694, 0.3317, 0.6265], ["Ga", 0.8356, 0.6638, 0.6272], ["Ga", 0.8369, 0.1675, 0.6289], ["N", 0.1693, 0.67, 0.6128], ["N", 0.3412, 0.0039, 0.6122], ["N", 0.1724, 0.1675, 0.6134], ["N", 0.3357, 0.4994, 0.6128], ["N", 0.5056, 0.8312, 0.6134], ["N", 0.5041, 0.3366, 0.6136], ["N", 0.6708, 0.668, 0.6131], ["N", 0.8396, 0.0028, 0.6131], ["N", 0.6728, 0.1673, 0.6127], ["N", 0.8366, 0.499, 0.6125], ["N", 0.0031, 0.8344, 0.6146], ["N", 0.0057, 0.3363, 0.615], ["Ga", 0.1665, 0.667, 0.5694], ["Ga", 0.3344, 0.0007, 0.5692], ["Ga", 0.1673, 0.1668, 0.5698], ["Ga", 0.3334, 0.4993, 0.5695], ["Ga", 0.5011, 0.8331, 0.5696], ["Ga", 0.5004, 0.3338, 0.5697], ["Ga", 0.6671, 0.6669, 0.5696], ["Ga", 0.8342, 0.0006, 0.5698], ["Ga", 0.6679, 0.1668, 0.5695], ["Ga", 0.8338, 0.4999, 0.5693], ["Ga", 0.0002, 0.8336, 0.5701], ["Ga", 0.0007, 0.3335, 0.5704], ["N", 0.0, 0.5, 0.5553], ["N", 0.1667, 0.8333, 0.5553], ["N", 0.0, 0.0, 0.5553], ["N", 0.1667, 0.3333, 0.5553], ["N", 0.3333, 0.6667, 0.5553], ["N", 0.3333, 0.1667, 0.5553], ["N", 0.5, 0.5, 0.5553], ["N", 0.6667, 0.8333, 0.5553], ["N", 0.5, 0.0, 0.5553], ["N", 0.6667, 0.3333, 0.5553], ["N", 0.8333, 0.6667, 0.5553], ["N", 0.8333, 0.1667, 0.5553], ["Ga", 0.0, 0.5, 0.5115], ["Ga", 0.1667, 0.8333, 0.5115], ["Ga", 0.0, 0.0, 0.5115], ["Ga", 0.1667, 0.3333, 0.5115], ["Ga", 0.3333, 0.6667, 0.5115], ["Ga", 0.3333, 0.1667, 0.5115], ["Ga", 0.5, 0.5, 0.5115], ["Ga", 0.6667, 0.8333, 0.5115], ["Ga", 0.5, 0.0, 0.5115], ["Ga", 0.6667, 0.3333, 0.5115], ["Ga", 0.8333, 0.6667, 0.5115], ["Ga", 0.8333, 0.1667, 0.5115], ["N", 0.1667, 0.6667, 0.4972], ["N", 0.3333, 1.0, 0.4972], ["N", 0.1667, 0.1667, 0.4972], ["N", 0.3333, 0.5, 0.4972], ["N", 0.5, 0.8333, 0.4972], ["N", 0.5, 0.3333, 0.4972], ["N", 0.6667, 0.6667, 0.4972], ["N", 0.8333, 1.0, 0.4972], ["N", 0.6667, 0.1667, 0.4972], ["N", 0.8333, 0.5, 0.4972], ["N", 0.0, 0.8333, 0.4972], ["N", 1.0, 0.3333, 0.4972], ["Ga", 0.1667, 0.6667, 0.4534], ["Ga", 0.3333, 1.0, 0.4534], ["Ga", 0.1667, 0.1667, 0.4534], ["Ga", 0.3333, 0.5, 0.4534], ["Ga", 0.5, 0.8333, 0.4534], ["Ga", 0.5, 0.3333, 0.4534], ["Ga", 0.6667, 0.6667, 0.4534], ["Ga", 0.8333, 1.0, 0.4534], ["Ga", 0.6667, 0.1667, 0.4534], ["Ga", 0.8333, 0.5, 0.4534], ["Ga", 0.0, 0.8333, 0.4534], ["Ga", 1.0, 0.3333, 0.4534], ["N", 0.0, 0.5, 0.4391], ["N", 0.1667, 0.8333, 0.4391], ["N", 0.0, 0.0, 0.4391], ["N", 0.1667, 0.3333, 0.4391], ["N", 0.3333, 0.6667, 0.4391], ["N", 0.3333, 0.1667, 0.4391], ["N", 0.5, 0.5, 0.4391], ["N", 0.6667, 0.8333, 0.4391], ["N", 0.5, 0.0, 0.4391], ["N", 0.6667, 0.3333, 0.4391], ["N", 0.8333, 0.6667, 0.4391], ["N", 0.8333, 0.1667, 0.4391], ["Ga", 0.0, 0.5, 0.3953], ["Ga", 0.1667, 0.8333, 0.3953], ["Ga", 0.0, 0.0, 0.3953], ["Ga", 0.1667, 0.3333, 0.3953], ["Ga", 0.3333, 0.6667, 0.3953], ["Ga", 0.3333, 0.1667, 0.3953], ["Ga", 0.5, 0.5, 0.3953], ["Ga", 0.6667, 0.8333, 0.3953], ["Ga", 0.5, 0.0, 0.3953], ["Ga", 0.6667, 0.3333, 0.3953], ["Ga", 0.8333, 0.6667, 0.3953], ["Ga", 0.8333, 0.1667, 0.3953], ["N", 0.1667, 0.6667, 0.381], ["N", 0.3333, 1.0, 0.381], ["N", 0.1667, 0.1667, 0.381], ["N", 0.3333, 0.5, 0.381], ["N", 0.5, 0.8333, 0.381], ["N", 0.5, 0.3333, 0.381], ["N", 0.6667, 0.6667, 0.381], ["N", 0.8333, 1.0, 0.381], ["N", 0.6667, 0.1667, 0.381], ["N", 0.8333, 0.5, 0.381], ["N", 0.0, 0.8333, 0.381], ["N", 1.0, 0.3333, 0.381], ["H", 0.3333, 1.0, 0.3582], ["H", 0.1667, 0.1667, 0.3582], ["H", 0.3333, 0.5, 0.3582], ["H", 0.5, 0.8333, 0.3582], ["H", 0.6667, 0.6667, 0.3582], ["H", 0.6667, 0.1667, 0.3582], ["H", 0.8333, 0.5, 0.3582], ["H", 0.0, 0.8333, 0.3582], ["H", 1.0, 0.3333, 0.3582], ["Ga", 0.9944, 0.5007, 0.001], ["Ga", 0.1637, 0.8321, 0.999], ["Ga", 0.9936, 0.9966, 0.001], ["Ga", 0.1638, 0.3345, 0.0043], ["Ga", 0.3306, 0.6691, 0.002], ["Ga", 0.3296, 0.1682, 0.9999], ["Ga", 0.4913, 0.5006, 0.9997], ["Ga", 0.6615, 0.8316, 0.0016], ["Ga", 0.4953, 0.0012, 0.9991], ["Ga", 0.6609, 0.3391, 0.9984], ["Ga", 0.8295, 0.6674, 0.9983], ["Ga", 0.8291, 0.1669, 0.9994], ["N", 0.1629, 0.6675, 0.0146], ["N", 0.3288, 0.9999, 0.0137], ["N", 0.1612, 0.1634, 0.0147], ["N", 0.3292, 0.5027, 0.0162], ["N", 0.498, 0.8369, 0.0149], ["N", 0.4931, 0.3344, 0.0147], ["N", 0.6627, 0.6645, 0.0138], ["N", 0.8283, 0.9998, 0.0147], ["N", 0.6626, 0.1699, 0.0124], ["N", 0.8279, 0.502, 0.0142], ["N", 0.9972, 0.8322, 0.0139], ["N", 0.9938, 0.3338, 0.0149], ["Ga", 0.1662, 0.667, 0.0582], ["Ga", 0.3327, 0.9998, 0.0576], ["Ga", 0.1665, 0.1655, 0.0584], ["Ga", 0.334, 0.5009, 0.059], ["Ga", 0.5, 0.8343, 0.0584], ["Ga", 0.4993, 0.3335, 0.0578], ["Ga", 0.6665, 0.6658, 0.0577], ["Ga", 0.8329, 0.0003, 0.0582], ["Ga", 0.6661, 0.1674, 0.0571], ["Ga", 0.8321, 0.5003, 0.0577], ["Ga", 0.9997, 0.8326, 0.0577], ["Ga", 0.9985, 0.3334, 0.0585], ["N", 0.0, 0.5, 0.0724], ["N", 0.1667, 0.8333, 0.0724], ["N", 0.0, 0.0, 0.0724], ["N", 0.1667, 0.3333, 0.0724], ["N", 0.3333, 0.6667, 0.0724], ["N", 0.3333, 0.1667, 0.0724], ["N", 0.5, 0.5, 0.0724], ["N", 0.6667, 0.8333, 0.0724], ["N", 0.5, 0.0, 0.0724], ["N", 0.6667, 0.3333, 0.0724], ["N", 0.8333, 0.6667, 0.0724], ["N", 0.8333, 0.1667, 0.0724], ["Ga", 0.0, 0.5, 0.1162], ["Ga", 0.1667, 0.8333, 0.1162], ["Ga", 0.0, 0.0, 0.1162], ["Ga", 0.1667, 0.3333, 0.1162], ["Ga", 0.3333, 0.6667, 0.1162], ["Ga", 0.3333, 0.1667, 0.1162], ["Ga", 0.5, 0.5, 0.1162], ["Ga", 0.6667, 0.8333, 0.1162], ["Ga", 0.5, 0.0, 0.1162], ["Ga", 0.6667, 0.3333, 0.1162], ["Ga", 0.8333, 0.6667, 0.1162], ["Ga", 0.8333, 0.1667, 0.1162], ["N", 0.1667, 0.6667, 0.1305], ["N", 0.3333, 1.0, 0.1305], ["N", 0.1667, 0.1667, 0.1305], ["N", 0.3333, 0.5, 0.1305], ["N", 0.5, 0.8333, 0.1305], ["N", 0.5, 0.3333, 0.1305], ["N", 0.6667, 0.6667, 0.1305], ["N", 0.8333, 1.0, 0.1305], ["N", 0.6667, 0.1667, 0.1305], ["N", 0.8333, 0.5, 0.1305], ["N", 0.0, 0.8333, 0.1305], ["N", 1.0, 0.3333, 0.1305], ["Ga", 0.1667, 0.6667, 0.1743], ["Ga", 0.3333, 1.0, 0.1743], ["Ga", 0.1667, 0.1667, 0.1743], ["Ga", 0.3333, 0.5, 0.1743], ["Ga", 0.5, 0.8333, 0.1743], ["Ga", 0.5, 0.3333, 0.1743], ["Ga", 0.6667, 0.6667, 0.1743], ["Ga", 0.8333, 1.0, 0.1743], ["Ga", 0.6667, 0.1667, 0.1743], ["Ga", 0.8333, 0.5, 0.1743], ["Ga", 0.0, 0.8333, 0.1743], ["Ga", 1.0, 0.3333, 0.1743], ["N", 0.0, 0.5, 0.1886], ["N", 0.1667, 0.8333, 0.1886], ["N", 0.0, 0.0, 0.1886], ["N", 0.1667, 0.3333, 0.1886], ["N", 0.3333, 0.6667, 0.1886], ["N", 0.3333, 0.1667, 0.1886], ["N", 0.5, 0.5, 0.1886], ["N", 0.6667, 0.8333, 0.1886], ["N", 0.5, 0.0, 0.1886], ["N", 0.6667, 0.3333, 0.1886], ["N", 0.8333, 0.6667, 0.1886], ["N", 0.8333, 0.1667, 0.1886], ["Ga", 0.0, 0.5, 0.2324], ["Ga", 0.1667, 0.8333, 0.2324], ["Ga", 0.0, 0.0, 0.2324], ["Ga", 0.1667, 0.3333, 0.2324], ["Ga", 0.3333, 0.6667, 0.2324], ["Ga", 0.3333, 0.1667, 0.2324], ["Ga", 0.5, 0.5, 0.2324], ["Ga", 0.6667, 0.8333, 0.2324], ["Ga", 0.5, 0.0, 0.2324], ["Ga", 0.6667, 0.3333, 0.2324], ["Ga", 0.8333, 0.6667, 0.2324], ["Ga", 0.8333, 0.1667, 0.2324], ["N", 0.1667, 0.6667, 0.2468], ["N", 0.3333, 1.0, 0.2468], ["N", 0.1667, 0.1667, 0.2468], ["N", 0.3333, 0.5, 0.2468], ["N", 0.5, 0.8333, 0.2468], ["N", 0.5, 0.3333, 0.2468], ["N", 0.6667, 0.6667, 0.2468], ["N", 0.8333, 1.0, 0.2468], ["N", 0.6667, 0.1667, 0.2468], ["N", 0.8333, 0.5, 0.2468], ["N", 0.0, 0.8333, 0.2468], ["N", 1.0, 0.3333, 0.2468], ["H", 0.3333, 1.0, 0.2696], ["H", 0.1667, 0.1667, 0.2696], ["H", 0.3333, 0.5, 0.2696], ["H", 0.5, 0.8333, 0.2696], ["H", 0.6667, 0.6667, 0.2696], ["H", 0.6667, 0.1667, 0.2696], ["H", 0.8333, 0.5, 0.2696], ["H", 0.0, 0.8333, 0.2696], ["H", 1.0, 0.3333, 0.2696], ["O", 0.3494, 0.8568, 0.7196], ["O", 0.0659, 0.348, 0.9111], ["O", 0.8681, 0.1884, 0.7899], ["O", 0.787, 0.0607, 0.7353], ["O", 0.5745, 0.1769, 0.7236], ["Zr", 0.1966, 0.1612, 0.6968], ["O", 0.3903, 0.5864, 0.7696], ["O", 0.312, 0.3472, 0.7236], ["O", 0.1513, 0.9652, 0.9058], ["O", 0.3649, 0.6214, 0.8524], ["O", 0.2086, 0.5614, 0.7209], ["O", 0.5558, 0.9783, 0.7661], ["O", 0.5384, 0.7992, 0.8047], ["O", 0.8353, 0.4883, 0.7712], ["O", 0.809, 0.6283, 0.6679], ["O", 0.2938, 0.7584, 0.7721], ["Zr", 0.569, 0.1867, 0.8709], ["Zr", 0.8105, 0.4581, 0.6937], ["Zr", 0.312, 0.0056, 0.9308], ["O", 0.2064, 0.331, 0.6696], ["O", 0.2457, 0.0302, 0.7224], ["O", 0.0898, 0.3503, 0.7629], ["O", 0.1607, 0.8295, 0.9566], ["Zr", 0.0395, 0.6871, 0.8244], ["O", 0.1378, 0.6042, 0.9087], ["Zr", 0.7078, 0.1814, 0.7534], ["O", 0.8537, 0.514, 0.8315], ["O", 0.3294, 0.0199, 0.787], ["Zr", 0.4807, 0.9834, 0.8099], ["O", 0.4153, 0.0892, 0.8395], ["Zr", 0.008, 0.1795, 0.938], ["O", 0.6275, 0.3622, 0.849], ["O", 0.2105, 0.8594, 0.6676], ["O", 0.8182, 0.9396, 0.845], ["O", 0.9393, 0.037, 0.9014], ["O", 0.8701, 0.5193, 0.8981], ["O", 0.6107, 0.0355, 0.848], ["Zr", 0.2212, 0.888, 0.7554], ["O", 0.6515, 0.8196, 0.9597], ["O", 0.3019, 0.7988, 0.829], ["O", 0.0852, 0.5472, 0.7956], ["Zr", 0.3358, 0.5088, 0.6948], ["O", 0.5116, 0.6819, 0.7158], ["Zr", 0.7621, 0.5765, 0.8679], ["Zr", 0.2972, 0.3702, 0.7692], ["O", 0.5927, 0.4961, 0.898], ["O", 0.6739, 0.3251, 0.6674], ["O", 0.8546, 0.754, 0.8981], ["O", 0.4615, 0.185, 0.9068], ["Zr", 0.0283, 0.3516, 0.8142], ["O", 0.7595, 0.228, 0.8893], ["O", 0.1214, 0.0431, 0.8384], ["Zr", 0.2618, 0.4998, 0.933], ["Zr", 0.6715, 0.4145, 0.8016], ["Zr", 0.4579, 0.7816, 0.748], ["O", 0.725, 0.5433, 0.7221], ["O", 0.3416, 0.6747, 0.9606], ["Zr", 0.8132, 0.8519, 0.9315], ["O", 0.161, 0.3318, 0.9631], ["O", 0.0418, 0.7818, 0.7809], ["O", 0.3553, 0.3171, 0.8495], ["Zr", 0.4918, 0.3623, 0.9341], ["O", 0.9483, 0.2508, 0.8531], ["O", 0.9849, 0.523, 0.9605], ["O", 0.8484, 0.1519, 0.6693], ["O", 0.8548, 0.8901, 0.7809], ["O", 0.3023, 0.6398, 0.6666], ["O", 0.5027, 0.53, 0.6687], ["O", 0.6745, 0.909, 0.9061], ["O", 0.8493, 0.1638, 0.9583], ["Zr", 0.4261, 0.0533, 0.695], ["O", 0.387, 0.8962, 0.902], ["Zr", 0.0189, 0.9189, 0.8708], ["O", 0.8699, 0.3575, 0.7261], ["O", 0.5183, 0.9962, 0.6668], ["Zr", 0.2732, 0.7232, 0.8755], ["Zr", 0.3216, 0.6355, 0.809], ["O", 0.7197, 0.8443, 0.6686], ["Zr", 0.8511, 0.6915, 0.7563], ["O", 0.6165, 0.6149, 0.8454], ["Zr", 0.6829, 0.6717, 0.6946], ["Zr", 0.7177, 0.7833, 0.8158], ["Zr", 0.9545, 0.0903, 0.7664], ["Zr", 0.3006, 0.1657, 0.819], ["O", 0.0272, 0.0301, 0.6697], ["O", 0.4484, 0.342, 0.7902], ["O", 0.8939, 0.7538, 0.8385], ["Zr", 0.9923, 0.6578, 0.9333], ["O", 0.0324, 0.1089, 0.7242], ["O", 0.1083, 0.7776, 0.8648], ["O", 0.6291, 0.2153, 0.7931], ["O", 0.3245, 0.3854, 0.9091], ["O", 0.64, 0.3726, 0.9593], ["O", 0.335, 0.1685, 0.958], ["Zr", 0.855, 0.0173, 0.6955], ["Zr", 0.9644, 0.4099, 0.8842], ["O", 0.4713, 0.9785, 0.9576], ["O", 0.9997, 0.5328, 0.6693], ["Zr", 0.4985, 0.8348, 0.9332], ["O", 0.9722, 0.993, 0.9589], ["O", 0.1588, 0.1654, 0.7831], ["Zr", 0.1746, 0.6941, 0.6911], ["O", 0.8496, 0.7013, 0.9564], ["O", 0.3494, 0.1605, 0.6691], ["O", 0.041, 0.6741, 0.727], ["O", 0.4039, 0.6605, 0.9057], ["O", 0.2305, 0.4167, 0.8123], ["Zr", 0.0367, 0.4969, 0.7504], ["O", 0.4497, 0.4907, 0.9593], ["Zr", 0.7816, 0.0578, 0.8724], ["O", 0.7012, 0.6162, 0.7873], ["O", 0.09, 0.5316, 0.8499], ["O", 0.827, 0.8147, 0.7227], ["Zr", 0.4315, 0.4903, 0.8711]]}, "structure_after_r2scan": {"lattice_angstrom": [[9.567, 5.524, 0.0], [-9.567, 5.524, 0.0], [0.0, 0.0, 44.696]], "sites_fractional": [["Ga", 0.0028, 0.5018, 0.6273], ["Ga", 0.1756, 0.8393, 0.6268], ["Ga", 0.0045, 0.0019, 0.6278], ["Ga", 0.1725, 0.3312, 0.6281], ["Ga", 0.3363, 0.6647, 0.6256], ["Ga", 0.3396, 0.1665, 0.6275], ["Ga", 0.5051, 0.5023, 0.6277], ["Ga", 0.6743, 0.8354, 0.6277], ["Ga", 0.5071, 0.9996, 0.6264], ["Ga", 0.671, 0.3324, 0.6281], ["Ga", 0.8363, 0.6638, 0.6284], ["Ga", 0.8372, 0.1683, 0.6286], ["N", 0.1699, 0.6685, 0.6129], ["N", 0.341, 0.003, 0.6122], ["N", 0.1722, 0.1658, 0.6132], ["N", 0.3371, 0.4979, 0.6128], ["N", 0.5054, 0.8307, 0.6133], ["N", 0.5047, 0.3353, 0.6142], ["N", 0.672, 0.6678, 0.6135], ["N", 0.8386, 0.0022, 0.6132], ["N", 0.6728, 0.1684, 0.613], ["N", 0.8364, 0.4996, 0.6129], ["N", 0.0033, 0.8332, 0.6146], ["N", 0.0066, 0.3357, 0.6146], ["Ga", 0.1666, 0.6668, 0.5694], ["Ga", 0.3344, 0.0007, 0.5692], ["Ga", 0.1674, 0.1666, 0.5697], ["Ga", 0.3337, 0.4991, 0.5695], ["Ga", 0.5011, 0.8331, 0.5696], ["Ga", 0.5007, 0.3337, 0.5701], ["Ga", 0.6674, 0.6669, 0.5699], ["Ga", 0.834, 0.0005, 0.5698], ["Ga", 0.6679, 0.1674, 0.5697], ["Ga", 0.8335, 0.5, 0.5697], ["Ga", 1.0, 0.8332, 0.5702], ["Ga", 0.0009, 0.3335, 0.5703], ["N", 0.0, 0.5, 0.5553], ["N", 0.1667, 0.8333, 0.5553], ["N", 0.0, 0.0, 0.5553], ["N", 0.1667, 0.3333, 0.5553], ["N", 0.3333, 0.6667, 0.5553], ["N", 0.3333, 0.1667, 0.5553], ["N", 0.5, 0.5, 0.5553], ["N", 0.6667, 0.8333, 0.5553], ["N", 0.5, 0.0, 0.5553], ["N", 0.6667, 0.3333, 0.5553], ["N", 0.8333, 0.6667, 0.5553], ["N", 0.8333, 0.1667, 0.5553], ["Ga", 0.0, 0.5, 0.5115], ["Ga", 0.1667, 0.8333, 0.5115], ["Ga", 0.0, 0.0, 0.5115], ["Ga", 0.1667, 0.3333, 0.5115], ["Ga", 0.3333, 0.6667, 0.5115], ["Ga", 0.3333, 0.1667, 0.5115], ["Ga", 0.5, 0.5, 0.5115], ["Ga", 0.6667, 0.8333, 0.5115], ["Ga", 0.5, 0.0, 0.5115], ["Ga", 0.6667, 0.3333, 0.5115], ["Ga", 0.8333, 0.6667, 0.5115], ["Ga", 0.8333, 0.1667, 0.5115], ["N", 0.1667, 0.6667, 0.4972], ["N", 0.3333, 1.0, 0.4972], ["N", 0.1667, 0.1667, 0.4972], ["N", 0.3333, 0.5, 0.4972], ["N", 0.5, 0.8333, 0.4972], ["N", 0.5, 0.3333, 0.4972], ["N", 0.6667, 0.6667, 0.4972], ["N", 0.8333, 1.0, 0.4972], ["N", 0.6667, 0.1667, 0.4972], ["N", 0.8333, 0.5, 0.4972], ["N", 0.0, 0.8333, 0.4972], ["N", 1.0, 0.3333, 0.4972], ["Ga", 0.1667, 0.6667, 0.4534], ["Ga", 0.3333, 1.0, 0.4534], ["Ga", 0.1667, 0.1667, 0.4534], ["Ga", 0.3333, 0.5, 0.4534], ["Ga", 0.5, 0.8333, 0.4534], ["Ga", 0.5, 0.3333, 0.4534], ["Ga", 0.6667, 0.6667, 0.4534], ["Ga", 0.8333, 1.0, 0.4534], ["Ga", 0.6667, 0.1667, 0.4534], ["Ga", 0.8333, 0.5, 0.4534], ["Ga", 0.0, 0.8333, 0.4534], ["Ga", 1.0, 0.3333, 0.4534], ["N", 0.0, 0.5, 0.4391], ["N", 0.1667, 0.8333, 0.4391], ["N", 0.0, 0.0, 0.4391], ["N", 0.1667, 0.3333, 0.4391], ["N", 0.3333, 0.6667, 0.4391], ["N", 0.3333, 0.1667, 0.4391], ["N", 0.5, 0.5, 0.4391], ["N", 0.6667, 0.8333, 0.4391], ["N", 0.5, 0.0, 0.4391], ["N", 0.6667, 0.3333, 0.4391], ["N", 0.8333, 0.6667, 0.4391], ["N", 0.8333, 0.1667, 0.4391], ["Ga", 0.0, 0.5, 0.3953], ["Ga", 0.1667, 0.8333, 0.3953], ["Ga", 0.0, 0.0, 0.3953], ["Ga", 0.1667, 0.3333, 0.3953], ["Ga", 0.3333, 0.6667, 0.3953], ["Ga", 0.3333, 0.1667, 0.3953], ["Ga", 0.5, 0.5, 0.3953], ["Ga", 0.6667, 0.8333, 0.3953], ["Ga", 0.5, 0.0, 0.3953], ["Ga", 0.6667, 0.3333, 0.3953], ["Ga", 0.8333, 0.6667, 0.3953], ["Ga", 0.8333, 0.1667, 0.3953], ["N", 0.1667, 0.6667, 0.381], ["N", 0.3333, 1.0, 0.381], ["N", 0.1667, 0.1667, 0.381], ["N", 0.3333, 0.5, 0.381], ["N", 0.5, 0.8333, 0.381], ["N", 0.5, 0.3333, 0.381], ["N", 0.6667, 0.6667, 0.381], ["N", 0.8333, 1.0, 0.381], ["N", 0.6667, 0.1667, 0.381], ["N", 0.8333, 0.5, 0.381], ["N", 0.0, 0.8333, 0.381], ["N", 1.0, 0.3333, 0.381], ["H", 0.3333, 1.0, 0.3582], ["H", 0.1667, 0.1667, 0.3582], ["H", 0.3333, 0.5, 0.3582], ["H", 0.5, 0.8333, 0.3582], ["H", 0.6667, 0.6667, 0.3582], ["H", 0.6667, 0.1667, 0.3582], ["H", 0.8333, 0.5, 0.3582], ["H", 0.0, 0.8333, 0.3582], ["H", 1.0, 0.3333, 0.3582], ["Ga", 0.9969, 0.5009, 0.9998], ["Ga", 0.1632, 0.8306, 0.0013], ["Ga", 0.9926, 0.9964, 0.0003], ["Ga", 0.1631, 0.3351, 0.003], ["Ga", 0.3288, 0.6663, 0.0018], ["Ga", 0.3267, 0.1649, 0.0002], ["Ga", 0.4924, 0.4988, 0.0006], ["Ga", 0.6602, 0.8306, 0.0012], ["Ga", 0.4925, 0.9989, 0.9986], ["Ga", 0.6586, 0.3345, 0.9978], ["Ga", 0.8293, 0.6682, 0.9984], ["Ga", 0.828, 0.1652, 0.9995], ["N", 0.1628, 0.6655, 0.0155], ["N", 0.329, 0.9997, 0.0144], ["N", 0.1598, 0.1641, 0.0142], ["N", 0.3288, 0.5011, 0.016], ["N", 0.4962, 0.8352, 0.0145], ["N", 0.4925, 0.3311, 0.0148], ["N", 0.6632, 0.6649, 0.014], ["N", 0.8272, 0.998, 0.0147], ["N", 0.6606, 0.1667, 0.0123], ["N", 0.828, 0.5005, 0.0129], ["N", 0.996, 0.8324, 0.0143], ["N", 0.9929, 0.3331, 0.0147], ["Ga", 0.1661, 0.6663, 0.0585], ["Ga", 0.3333, 0.0002, 0.058], ["Ga", 0.1661, 0.1659, 0.0581], ["Ga", 0.3334, 0.5004, 0.0588], ["Ga", 0.4997, 0.8341, 0.0581], ["Ga", 0.4993, 0.3329, 0.0579], ["Ga", 0.6667, 0.6662, 0.0578], ["Ga", 0.8327, 0.0, 0.0581], ["Ga", 0.6657, 0.1669, 0.057], ["Ga", 0.8323, 0.5001, 0.0571], ["Ga", 0.9992, 0.833, 0.0579], ["Ga", 0.9985, 0.3336, 0.0581], ["N", 0.0, 0.5, 0.0724], ["N", 0.1667, 0.8333, 0.0724], ["N", 0.0, 0.0, 0.0724], ["N", 0.1667, 0.3333, 0.0724], ["N", 0.3333, 0.6667, 0.0724], ["N", 0.3333, 0.1667, 0.0724], ["N", 0.5, 0.5, 0.0724], ["N", 0.6667, 0.8333, 0.0724], ["N", 0.5, 0.0, 0.0724], ["N", 0.6667, 0.3333, 0.0724], ["N", 0.8333, 0.6667, 0.0724], ["N", 0.8333, 0.1667, 0.0724], ["Ga", 0.0, 0.5, 0.1162], ["Ga", 0.1667, 0.8333, 0.1162], ["Ga", 0.0, 0.0, 0.1162], ["Ga", 0.1667, 0.3333, 0.1162], ["Ga", 0.3333, 0.6667, 0.1162], ["Ga", 0.3333, 0.1667, 0.1162], ["Ga", 0.5, 0.5, 0.1162], ["Ga", 0.6667, 0.8333, 0.1162], ["Ga", 0.5, 0.0, 0.1162], ["Ga", 0.6667, 0.3333, 0.1162], ["Ga", 0.8333, 0.6667, 0.1162], ["Ga", 0.8333, 0.1667, 0.1162], ["N", 0.1667, 0.6667, 0.1305], ["N", 0.3333, 1.0, 0.1305], ["N", 0.1667, 0.1667, 0.1305], ["N", 0.3333, 0.5, 0.1305], ["N", 0.5, 0.8333, 0.1305], ["N", 0.5, 0.3333, 0.1305], ["N", 0.6667, 0.6667, 0.1305], ["N", 0.8333, 1.0, 0.1305], ["N", 0.6667, 0.1667, 0.1305], ["N", 0.8333, 0.5, 0.1305], ["N", 0.0, 0.8333, 0.1305], ["N", 1.0, 0.3333, 0.1305], ["Ga", 0.1667, 0.6667, 0.1743], ["Ga", 0.3333, 1.0, 0.1743], ["Ga", 0.1667, 0.1667, 0.1743], ["Ga", 0.3333, 0.5, 0.1743], ["Ga", 0.5, 0.8333, 0.1743], ["Ga", 0.5, 0.3333, 0.1743], ["Ga", 0.6667, 0.6667, 0.1743], ["Ga", 0.8333, 1.0, 0.1743], ["Ga", 0.6667, 0.1667, 0.1743], ["Ga", 0.8333, 0.5, 0.1743], ["Ga", 0.0, 0.8333, 0.1743], ["Ga", 1.0, 0.3333, 0.1743], ["N", 0.0, 0.5, 0.1886], ["N", 0.1667, 0.8333, 0.1886], ["N", 0.0, 0.0, 0.1886], ["N", 0.1667, 0.3333, 0.1886], ["N", 0.3333, 0.6667, 0.1886], ["N", 0.3333, 0.1667, 0.1886], ["N", 0.5, 0.5, 0.1886], ["N", 0.6667, 0.8333, 0.1886], ["N", 0.5, 0.0, 0.1886], ["N", 0.6667, 0.3333, 0.1886], ["N", 0.8333, 0.6667, 0.1886], ["N", 0.8333, 0.1667, 0.1886], ["Ga", 0.0, 0.5, 0.2324], ["Ga", 0.1667, 0.8333, 0.2324], ["Ga", 0.0, 0.0, 0.2324], ["Ga", 0.1667, 0.3333, 0.2324], ["Ga", 0.3333, 0.6667, 0.2324], ["Ga", 0.3333, 0.1667, 0.2324], ["Ga", 0.5, 0.5, 0.2324], ["Ga", 0.6667, 0.8333, 0.2324], ["Ga", 0.5, 0.0, 0.2324], ["Ga", 0.6667, 0.3333, 0.2324], ["Ga", 0.8333, 0.6667, 0.2324], ["Ga", 0.8333, 0.1667, 0.2324], ["N", 0.1667, 0.6667, 0.2468], ["N", 0.3333, 1.0, 0.2468], ["N", 0.1667, 0.1667, 0.2468], ["N", 0.3333, 0.5, 0.2468], ["N", 0.5, 0.8333, 0.2468], ["N", 0.5, 0.3333, 0.2468], ["N", 0.6667, 0.6667, 0.2468], ["N", 0.8333, 1.0, 0.2468], ["N", 0.6667, 0.1667, 0.2468], ["N", 0.8333, 0.5, 0.2468], ["N", 0.0, 0.8333, 0.2468], ["N", 1.0, 0.3333, 0.2468], ["H", 0.3333, 1.0, 0.2696], ["H", 0.1667, 0.1667, 0.2696], ["H", 0.3333, 0.5, 0.2696], ["H", 0.5, 0.8333, 0.2696], ["H", 0.6667, 0.6667, 0.2696], ["H", 0.6667, 0.1667, 0.2696], ["H", 0.8333, 0.5, 0.2696], ["H", 0.0, 0.8333, 0.2696], ["H", 1.0, 0.3333, 0.2696], ["O", 0.3393, 0.8427, 0.7197], ["O", 0.0283, 0.341, 0.9108], ["O", 0.8439, 0.1525, 0.7901], ["O", 0.7703, 0.0512, 0.7341], ["O", 0.5562, 0.1614, 0.7233], ["Zr", 0.1856, 0.1482, 0.6968], ["O", 0.3515, 0.5532, 0.7697], ["O", 0.3032, 0.3328, 0.7233], ["O", 0.1007, 0.8805, 0.9094], ["O", 0.3687, 0.6141, 0.8508], ["O", 0.2071, 0.5447, 0.719], ["O", 0.5319, 0.9636, 0.7665], ["O", 0.5077, 0.7712, 0.7997], ["O", 0.818, 0.5208, 0.787], ["O", 0.8157, 0.6386, 0.6696], ["O", 0.256, 0.7203, 0.7698], ["Zr", 0.543, 0.1648, 0.8713], ["Zr", 0.8211, 0.4724, 0.6958], ["Zr", 0.2941, 0.9857, 0.9311], ["O", 0.2055, 0.3241, 0.669], ["O", 0.2286, 0.0143, 0.7219], ["O", 0.065, 0.3219, 0.7614], ["O", 0.1616, 0.8251, 0.9601], ["Zr", 0.9943, 0.6402, 0.8215], ["O", 0.1212, 0.6035, 0.905], ["Zr", 0.6861, 0.1661, 0.753], ["O", 0.8525, 0.477, 0.8454], ["O", 0.3055, 0.9976, 0.787], ["Zr", 0.4626, 0.9702, 0.8102], ["O", 0.3916, 0.0708, 0.8391], ["Zr", 0.9999, 0.1791, 0.937], ["O", 0.6012, 0.3401, 0.8484], ["O", 0.2107, 0.8529, 0.6675], ["O", 0.7758, 0.9073, 0.846], ["O", 0.9266, 0.029, 0.9017], ["O", 0.8526, 0.5154, 0.9031], ["O", 0.5926, 0.0219, 0.8475], ["Zr", 0.2021, 0.8696, 0.7547], ["O", 0.6451, 0.8177, 0.9594], ["O", 0.303, 0.7892, 0.8276], ["O", 0.0528, 0.5114, 0.7946], ["Zr", 0.3379, 0.497, 0.6943], ["O", 0.5058, 0.6695, 0.7182], ["Zr", 0.7351, 0.5495, 0.8708], ["Zr", 0.266, 0.3416, 0.7683], ["O", 0.5599, 0.466, 0.8976], ["O", 0.6866, 0.3397, 0.6689], ["O", 0.8148, 0.7392, 0.896], ["O", 0.4265, 0.164, 0.9058], ["Zr", 0.0027, 0.317, 0.8128], ["O", 0.7381, 0.2197, 0.8876], ["O", 0.0893, 0.0286, 0.8422], ["Zr", 0.2187, 0.503, 0.9309], ["Zr", 0.6192, 0.3987, 0.804], ["Zr", 0.4403, 0.7579, 0.7507], ["O", 0.7257, 0.5489, 0.7244], ["O", 0.3338, 0.6666, 0.9604], ["Zr", 0.8062, 0.8517, 0.931], ["O", 0.1522, 0.3367, 0.9619], ["O", 0.024, 0.7721, 0.7792], ["O", 0.327, 0.2865, 0.8503], ["Zr", 0.4753, 0.3447, 0.9359], ["O", 0.931, 0.2392, 0.853], ["O", 0.0168, 0.5314, 0.9591], ["O", 0.8482, 0.1593, 0.6691], ["O", 0.8227, 0.8613, 0.7839], ["O", 0.3072, 0.6331, 0.6664], ["O", 0.5086, 0.5287, 0.6692], ["O", 0.6617, 0.9053, 0.9063], ["O", 0.8414, 0.1559, 0.9587], ["Zr", 0.4104, 0.0356, 0.6948], ["O", 0.3749, 0.8919, 0.9011], ["Zr", 0.9945, 0.8742, 0.8692], ["O", 0.8531, 0.3646, 0.7325], ["O", 0.5164, 0.9962, 0.6666], ["Zr", 0.2677, 0.7164, 0.8726], ["Zr", 0.2888, 0.6066, 0.8095], ["O", 0.7114, 0.8428, 0.669], ["Zr", 0.8193, 0.6852, 0.7615], ["O", 0.5885, 0.5704, 0.8431], ["Zr", 0.6837, 0.6763, 0.6963], ["Zr", 0.6719, 0.75, 0.8173], ["Zr", 0.9239, 0.0562, 0.7649], ["Zr", 0.2634, 0.1346, 0.8196], ["O", 0.0179, 0.0238, 0.6692], ["O", 0.4102, 0.3103, 0.7907], ["O", 0.8588, 0.714, 0.8376], ["Zr", 0.9944, 0.666, 0.9336], ["O", 0.0207, 0.1031, 0.7235], ["O", 0.0956, 0.7663, 0.8576], ["O", 0.6181, 0.2216, 0.7909], ["O", 0.2906, 0.3842, 0.9097], ["O", 0.6259, 0.3438, 0.9581], ["O", 0.3178, 0.1521, 0.9582], ["Zr", 0.847, 0.0186, 0.6944], ["Zr", 0.9399, 0.411, 0.881], ["O", 0.4578, 0.9705, 0.957], ["O", 0.0002, 0.5276, 0.669], ["Zr", 0.4875, 0.8273, 0.9326], ["O", 0.9693, 0.993, 0.9585], ["O", 0.124, 0.1356, 0.7838], ["Zr", 0.1781, 0.6857, 0.69], ["O", 0.8491, 0.7, 0.9563], ["O", 0.3418, 0.1508, 0.6693], ["O", 0.0356, 0.6514, 0.7243], ["O", 0.38, 0.6574, 0.9049], ["O", 0.2059, 0.3879, 0.8126], ["Zr", 0.0488, 0.4909, 0.749], ["O", 0.4617, 0.4831, 0.9607], ["Zr", 0.7697, 0.048, 0.8719], ["O", 0.6398, 0.595, 0.7847], ["O", 0.1029, 0.5305, 0.8475], ["O", 0.8179, 0.8223, 0.7249], ["Zr", 0.3989, 0.4601, 0.8713]]}, "definitions": "The barrier for holes is the channel's valence edge less the insulator's, and that for electrons is the insulator's conduction edge less the channel's. By our own rule, the glass's valence edge passes over one filled level for every 20 anions, which in oxides usually puts it 0.2 to 0.7 eV under the highest, and with nitrogen can put it further. Its conduction edge passes over up to as many empty levels that are spread over fewer than ten atoms.", "run_times": ["r²SCAN and HSE06 on the channel's crystal (4 atoms): 11 s on 16 vCPUs (Intel Xeon).", "melt, quench and vibrations of the glass with PET-MAD, 6 runs (99 atoms): 888 to 1,535 s each on 4 vCPUs (AMD EPYC, Intel Xeon).", "r²SCAN relaxation of the glass in the DFT code, 6 runs (99 atoms): 70 to 394 s each on 16 vCPUs (AMD EPYC, Intel Xeon).", "levels of the glass in the DFT code, once with HSE06 and twice with dielectric-dependent PBE0, 6 runs (99 atoms): 195 to 486 s each on 16 vCPUs (AMD EPYC, Intel Xeon).", "melt and quench of the insulator on the channel with PET-MAD, 10 runs (282 atoms): 648 to 3,246 s each on 16 vCPUs (AMD EPYC, Intel Xeon).", "r²SCAN relaxation of the stack in the DFT code, 10 runs (372 atoms): 278 to 646 s each on 16 vCPUs (AMD EPYC, Intel Xeon)."]}